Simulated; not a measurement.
{"formula": "HfTi7N8", "space_group": "Fm-3m", "property": "dilute substitutional solute", "of": {"solute": "Al"}, "method": {"name": "r²SCAN supercell, relaxed in a fixed cell and corrected for its strain", "program": "dft", "known_error": "In pure non-magnetic metals, plain r²SCAN missed 22 measured heats of solution by 0.13 eV on average and up to 0.5, 32 changes of volume by 0.6 Å³ and up to 3.8, with transition metals' the worst, and 18 bindings with a vacancy by 0.07 eV and up to 0.2, and all three heats at saturation were 0.3 to 0.7 eV too high; no compound was checked."}, "notes": ["One atom of Al took the place of one of Hf or Ti or N in a supercell of 96 atoms that repeats every 10.5 Å, and the atoms were relaxed in the fixed cell. Each of five unlike sites was calculated.", "No site between the atoms was calculated. Each relaxation kept its starting symmetry, so a lower form with less would have been missed. Zero-point motion and the entropy of vibrations are left out.", "An element's sites are numbered in the order in which the structure lists them.", "The values leave out spin–orbit coupling."], "caution": "Some of these results are doubtful; see the notes after them.", "structure": {"cell": {"a": 8.554}, "sites": [["Hf", "4a", 0, 0, 0], ["Ti", "4b", 0.5, 0.5, 0.5], ["Ti", "24d", 0, 0.25, 0.25], ["N", "8c", 0.25, 0.25, 0.25], ["N", "24e", 0.254, 0, 0]], "relaxed_in": "r²SCAN", "starting_structure": "an ordered model of a disordered alloy, made by putting other elements into a structure from the Materials Project or the Crystallography Open Database and relaxing it with the learned potential PET-OMat"}, "values": {"replaces": "Hf", "heat_of_solution_from_its_element_eV": -0.72, "chemical_potential_of_the_replaced_atom_for_that_heat_from_its_element_eV": -2.08, "heat_of_solution_at_saturation_eV": 0.79, "change_of_volume_Å3_per_solute_atom": -6.6}, "ground_state": {"method": "r²SCAN", "program": "dft", "energy_above_hull_meV_per_atom": 19, "magnetic_order": "none"}, "notes_on_the_results": {"notes": ["Its heat of solution on Hf is −0.72 eV, counted from fcc Al (space group Fm-3m), so dissolving it gives off heat. That is for the growth of the host that favours the solute most, with a chemical potential, counted from the element at 0 K, of −2.08 eV for Hf, in equilibrium with solid TiN from the Materials Project and solid Hf₁₁N₁₂ from OQMD. It would be −0.55 eV on Ti1, −0.48 eV on Ti2, 5.42 eV on N1 and 6.34 eV on N2, in the growth that favours each. So those differences aren't site preferences. In a growth in which the host is poorest in Hf, the Al prefers the site of Hf to that of Ti1 by 0.16 eV. In a growth in which the host is poorest in Ti, the Al prefers the site of Hf to that of Ti1 by 0.16 eV. In a growth in which the host is poorest in N, the Al prefers the site of Hf to that of Ti1 by 0.16 eV. At saturation the heat on Hf is 0.79 eV, with chemical potentials, counted from the elements at 0 K, of −0.42 eV for Al and −0.99 eV for Hf, in equilibrium with solid TiN from the Materials Project and solid AlN from the Materials Project. The higher that is, the less dissolves.", "Relaxing moves the nearest atoms: 6 N by 0.12 Å inwards on average. By the cell's stress and the host's bulk modulus, each atom of Al would shrink the crystal by 6.6 Å³, or 67% of a mean atom's volume. For the fixed cell's strain, 0.03 eV has been taken off its energy there. For so large a misfit, larger cells changed the heats by up to 0.2 eV in our tests. No moment was put on the solute."]}, "run_times": {"this_property": ["Choice of a supercell: 2 s on 16 vCPUs (Intel Xeon).", "r²SCAN single point, 3 runs (16 atoms, 1,080 k-points): 61 to 87 s each on 4 vCPUs (AMD EPYC), summing to 3.6 min.", "r²SCAN single point, 10 runs (96 atoms): from 70 s (3×3×3 k-mesh, spin-polarised) to 6.6 min (180 k-points) on 16 vCPUs (AMD EPYC), summing to 32 min.", "r²SCAN relaxation in a fixed cell, 10 runs (96 atoms, 3×3×3 k-mesh): from 50 s (4 steps) to 2.9 min (6 steps) on 16 vCPUs (AMD EPYC), summing to 16 min.", "Together these used 13 vCPU-hours.", "Its runs, timed or not, include those on the perfect crystal, but not any shared ones behind its elements' energies and its competing phases."]}}